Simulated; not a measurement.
{"formula": "Na3Tl3CrBr8", "space_group": "C2/m", "property": "relaxed structure and formation energy", "method": {"name": "r²SCAN+U+rVV10 (U = 1 eV on Cr)", "program": "our DFT code", "known_error": "On oxides and halides with a U in our tests, it missed measured formation enthalpies by 0.03 eV per atom and volumes by 2% on average. Its competing phases and elements may have used any of our builds. Put on one zero, their energies agreed within 0.13 meV per atom in nine of ten, but about one magnetic run in fifty ended in another state."}, "notes": ["A learned potential took the relaxation's first steps, and DFT finished it. No distortion of lower symmetry was looked for, except any that an order of spins or orbitals brings, so the crystal may be unstable against one.", "The values with spin–orbit coupling rest on a further run, with no atom moved and the spins started along c. All the others leave it out. In our tests on six compounds, our DFT code and VASP differed by 0.01 eV per atom on average in the coupling's effect on the formation energy.", "The hull is built from a list of measured and predicted phases of these elements, in the same method. Most of those were relaxed by a learned potential and then loosely by DFT, which in a few left the potential's cell as it was.", "The energies of the metals with a U, and of O₂, F₂ and Cl₂, each have a shift that is fitted to measured formation enthalpies.", "A label such as Na1 counts that element's sites, in the structure's order.", "The formation energy is relative to bcc Na, hcp Tl, Cr's fitted energy and solid Br₂.", "Our list of phases has no other structure of this formula, so none was compared.", "In our tests on five chlorides and bromides, the gap in r²SCAN with a U was up to 1.5 eV too narrow.", "r²SCAN+U+rVV10 can choose the wrong magnetic order, or give one to a crystal that really has none.", "With a U, an order of the d orbitals can distort a crystal far more than it really does."], "caution": "Some of these results are doubtful; see the notes after them.", "values": {"formation_energy_eV_per_atom": -1.254, "energy_above_hull_meV_per_atom": 45, "band_gap_eV": 1.3, "gap_is_direct": false, "least_direct_gap_eV": 1.37, "density_g_per_cm3": 4.85, "volume_Å3_per_atom": 31.37, "magnetic_order": "ferromagnetic", "kind_of_order_is_decided_in_this_method": false, "net_moment_μB_per_formula_unit": 4.0, "formation_energy_with_spin_orbit_eV_per_atom": -1.218, "band_gap_with_spin_orbit_eV": 1.28, "dimensions_of_bonding": 3, "is_polar": false, "nearest_neighbours_Å": {"Cr–Br": 2.59, "Na–Br": 2.92, "Tl–Br": 3.26}, "neighbours": {"Na1 and Na2": "6 Br at 2.92 to 2.98 Å [NaBr₆ octahedron, angles 76 to 104°]", "Tl1 and Tl2": "6 Br at 3.26 to 3.31 Å", "Cr": "6 Br (4 at 2.59 and 2 at 3.02 Å) [CrBr₆ octahedron, uneven bonds]", "Br1": "3 Na (2 at 2.92 and 1 at 2.94 Å) and 3 Tl (2 at 3.27 and 1 at 3.29 Å)", "Br2": "2 Na at 2.93 Å, 1 Cr at 3.02 Å and 2 Tl at 3.26 Å", "Br3": "1 Cr at 2.59 Å, 2 Na at 2.96 and 2.98 Å and 2 Tl at 3.30 and 3.31 Å"}, "lowest_mixture_of_other_formulas": [{"formula": "Tl4CrBr6", "space_group": "Cccm", "share_of_atoms": 0.55, "formation_energy_eV_per_atom": -0.965, "structure_is_by_analogy": true}, {"formula": "NaBr", "space_group": "Fm-3m", "share_of_atoms": 0.4, "formation_energy_eV_per_atom": -1.8, "structure_is_from": "the Materials Project"}, {"formula": "CrBr2", "space_group": "C2/m", "share_of_atoms": 0.05, "formation_energy_eV_per_atom": -0.964, "structure_is_from": "the Materials Project"}], "energy_above_that_mixture_meV_per_atom": 45}, "structure": {"cell": {"a": 14.684, "b": 8.366, "c": 9.099, "beta": 122.65}, "sites": [["Na", "2a", 0, 0, 0], ["Na", "4e", 0.25, 0.25, 0], ["Tl", "2d", 0, 0.5, 0.5], ["Tl", "4f", 0.25, 0.25, 0.5], ["Cr", "2b", 0, 0.5, 0], ["Br", "4i", 0.2375, 0, 0.2132], ["Br", "4i", 0.2559, 0, 0.7799], ["Br", "8j", 0.0101, 0.2789, 0.8092]], "relaxed_in": "r²SCAN+U+rVV10 (U = 1 eV on Cr)", "before_relaxation": {"source": "a calculated one from the Alexandria database", "space_group": "R-3m", "cell": {"a": 8.665, "c": 23.194}, "sites": [["Na", "9d", 0.5, 0, 0.5], ["Tl", "9e", 0.5, 0, 0], ["Cr", "3b", 0, 0, 0.5], ["Br", "6c", 0, 0, 0.2381], ["Br", "18h", 0.1494, 0.8506, 0.5655]]}}, "notes_on_the_results": {"notes": ["The crystal's relaxation began in space group R-3m with 15 atoms in the primitive cell, and didn't keep that symmetry.", "Through its 6 Br, each Na shares edges with 4 Na, 4 Tl and 2 Cr, and corners with 6 Tl. Through its 6 Br, each Tl shares edges with 4 Na, 4 Tl and 2 Cr, and corners with 6 Na. Through its 6 Br, Cr shares edges with 6 Na and 6 Tl.", "The magnetic order is undecided, since the lowest states are too close to rank with confidence. The spins lie 8.4 Å or more apart and hardly couple, so they would be paramagnetic at all but the lowest temperatures.", "The gap depends on the order: in r²SCAN+U+rVV10 and on the same k-points, another state, with opposed spins and no net moment, has a gap that is 0.09 eV wider.", "Occupations of the d shells' natural orbitals, out of 1 for each spin, with U = 1 eV on Cr: Cr, majority 0.99 × 3, 0.98, 0.29 and minority 0.16, 0.08, 0.04, 0.03 × 2.", "The electrons with a U may settle in several states, and this is the lowest that a search found in this cell. The orbitals with a U have less symmetry than the starting structure, and the atoms were free to follow.", "The band gap is indirect, from Γ to a point near k = (0.01, 0.49, −0.5). Both edges of the gap belong to the majority spin. The least direct gap within one spin lies at a point near k = (0, 0.46, 0.49). Here k is in the reciprocal axes of the conventional cell."]}, "run_times": {"relaxation_and_ground_state": ["The learned potential PET-OMat, first guess at the structure, which DFT may not use (15 atoms): 11 s on 4 vCPUs (Intel Xeon).", "Our DFT code, r²SCAN+U+rVV10 single point (15 atoms, 25 k-points, spin-polarised): 2.3 min on 4 vCPUs (Intel Xeon).", "Our DFT code, r²SCAN+U+rVV10 search for the lowest filling of the orbitals, 3 runs (15 atoms, 9 k-points, spin-polarised, light settings): 39 s to 6.7 min each on 4 vCPUs (Intel Xeon), summing to 9.3 min.", "Our DFT code, r²SCAN+U+rVV10 single point, 10 runs (15 atoms, spin-polarised): from 18 s (18 k-points, light settings) to 48 s (25 k-points) on 4 vCPUs (Intel Xeon), summing to 5.5 min.", "Our DFT code, r²SCAN+U+rVV10 single point, 6 runs (spin-polarised): from 10 s to 29 s (both of those: 15 atoms, 3×3×3 k-mesh) on 16 vCPUs (Intel Xeon), summing to 98 s.", "Our DFT code, r²SCAN+U+rVV10 relaxation, 6 runs (spin-polarised): from 16 s (15 atoms, 100 k-points, 2 steps) to 38 s (30 atoms, 50 k-points, 2 steps) on 16 vCPUs (Intel Xeon), summing to 2.7 min.", "Our DFT code, r²SCAN+U+rVV10 single point with band energies, 4 runs (15 atoms, spin-polarised): from 16 s (16 k-points, bands at 16 k-points) to 35 s (100 k-points, bands at 66 k-points) on 16 vCPUs (Intel Xeon), summing to 1.7 min.", "Our DFT code, r²SCAN+U+rVV10+SOC single point with band energies (15 atoms, 16 k-points, bands at 16 k-points): 38 s on 16 vCPUs (Intel Xeon).", "Together these used 2.9 vCPU-hours."]}}